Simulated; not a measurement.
{"formula": "KYCl4", "space_group": "P2/c", "property": "Bader charges", "method": {"name": "r²SCAN+rVV10, with Bader's analysis of the density", "program": "our DFT code", "known_error": "In our tests on over 100 crystals, our DFT code's and VASP's mean charges of an element differed by 0.01 e in the median, and by about 0.3 e at most, in perchlorates, where our DFT code's match a calculation with all the electrons."}, "notes": ["A Bader charge is not an oxidation state: in a salt it's usually smaller, and in an alloy it also counts how the atoms share the space.", "Our own script averages the atoms' charges, and gives any maximum of the density on a bond between two like atoms of a non-metal or metalloid to those atoms.", "The remaining notes are on the crystal's structure and ground state.", "The gap of a halide in r²SCAN+rVV10 is typically 25 to 35% too narrow, by our tests."], "caution": "The crystal's structure or ground state is in some doubt; see the notes after the results.", "values": {"mean_charges_e": {"K": 0.87, "Y": 2.18, "Cl": -0.76}, "mean_basin_volumes_Å3": {"K": 20.6, "Y": 14.4, "Cl": 34.6}}, "structure": {"cell": {"a": 7.017, "b": 7.224, "c": 7.06, "beta": 98.89}, "sites": [["K", "2e", 0, 0.2224, 0.25], ["Y", "2f", 0.5, 0.6726, 0.25], ["Cl", "4g", 0.2602, 0.0847, 0.6063], ["Cl", "4g", 0.2761, 0.427, 0.009]], "relaxed_in": "r²SCAN+rVV10", "starting_structure": "a calculated one, made by putting other elements into a structure from the Materials Project or the Crystallography Open Database and relaxing it with the learned potential PET-OMat"}, "ground_state": {"method": "r²SCAN+rVV10", "program": "our DFT code", "energy_above_hull_meV_per_atom": 47, "magnetic_order": "none"}, "notes_on_the_results": {"notes": ["The remaining notes are on the crystal's structure and ground state.", "The crystal's relaxation moved far from the starting structure.", "Another structure of this formula, one built by analogy with a form of NaYCl₄, in space group P-1, lies 31 meV per atom below the crystal."]}, "run_times": {"this_property": ["Our DFT code, r²SCAN+rVV10 single point with Bader charges (12 atoms, 120 k-points): 8 s on 16 vCPUs (AMD EPYC)."]}}